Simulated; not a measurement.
{"formula": "Tl3BiO3", "space_group": "P2_1/m", "property": "relaxed structure and formation energy", "method": {"name": "r²SCAN+rVV10", "program": "dft", "known_error": "On layered crystals in our tests, it missed measured formation enthalpies by 0.08 eV per atom and volumes by 1.9% on average. Its competing phases and elements may have used any of our builds. Put on one zero, their energies agreed within 0.13 meV per atom in nine of ten, but about one magnetic run in fifty ended in another state."}, "notes": ["A learned potential took the relaxation's first steps, and DFT finished it. No distortion of lower symmetry was looked for, except any that an order of spins or orbitals brings, so the crystal may be unstable against one.", "The values with spin–orbit coupling rest on a further run, with no atom moved. All the others leave it out. In our tests on four compounds of Pb, formation energies lay 0.12 eV per atom below measured enthalpies on average without the coupling, and 0.03 below with it.", "The hull is built from a list of measured and predicted phases of these elements, in the same method. Most of those were relaxed by a learned potential and then loosely by DFT, which in a few left the potential's cell as it was.", "Without spin–orbit coupling, which lowers free atoms of Tl, Pb, Bi and Po, the cohesive energy is too high.", "A label such as Tl1 counts that element's sites, in the structure's order.", "The formation energy is relative to hcp Tl, rhombohedral Bi and O₂ molecules.", "Our list of phases has no other structure of this formula, so none was compared.", "The gap in r²SCAN+rVV10 is typically 20 to 30% too narrow, by our tests."], "values": {"formation_energy_eV_per_atom": -0.91, "energy_above_hull_meV_per_atom": 16, "cohesive_energy_eV_per_atom": 3.5, "band_gap_eV": 1.23, "gap_is_direct": false, "least_direct_gap_eV": 1.36, "density_g_per_cm3": 9.83, "volume_Å3_per_atom": 21.01, "magnetic_order": "none", "formation_energy_with_spin_orbit_eV_per_atom": -0.798, "band_gap_with_spin_orbit_eV": 1.16, "least_direct_gap_with_spin_orbit_eV": 1.26, "dimensions_of_bonding": 2, "is_polar": false, "nearest_neighbours_Å": {"Bi–O": 2.16, "Tl–O": 2.38}, "neighbours": {"Tl1 and Tl2": "3 O at 2.38 to 2.63 Å [TlO₃, with angles of 70, 86 and 93°]", "Tl3": "3 O (2 at 2.53 and 1 at 2.56 Å) [TlO₃ trigonal pyramid]", "Bi": "6 O (3 at 2.16 to 2.23 and 3 at 2.52 to 2.62 Å)", "O1": "1 Bi at 2.16 Å and 4 Tl (2 at 2.53 and 2 at 2.59 Å)", "O2": "4 Tl (2 at 2.45, 1 at 2.56 and 1 at 2.63 Å) and 2 Bi at 2.62 Å", "O3": "3 Bi (2 at 2.23 and 1 at 2.52 Å) and 1 Tl at 2.38 Å"}, "shortest_distances_of_other_pairs_Å": {"Tl–Bi": 3.5, "Tl–Tl": 3.52, "Bi–Bi": 3.55}, "lowest_mixture_of_other_formulas": [{"formula": "TlBiO2", "space_group": "I-4", "share_of_atoms": 0.571, "formation_energy_eV_per_atom": -1.11, "structure_is_from": "our own calculations"}, {"formula": "Tl2O", "space_group": "R-3m", "share_of_atoms": 0.429, "formation_energy_eV_per_atom": -0.68, "structure_is_from": "the Materials Project"}], "energy_above_that_mixture_meV_per_atom": 16}, "structure": {"cell": {"a": 8.473, "b": 3.55, "c": 9.782, "beta": 92.02}, "sites": [["Tl", "2e", 0.0752, 0.25, 0.3459], ["Tl", "2e", 0.5883, 0.25, 0.8539], ["Tl", "2e", 0.6635, 0.25, 0.3828], ["Bi", "2e", 0.1689, 0.25, 0.9127], ["O", "2e", 0.1448, 0.25, 0.6924], ["O", "2e", 0.6091, 0.25, 0.1232], ["O", "2e", 0.9883, 0.25, 0.1118]], "relaxed_in": "r²SCAN+rVV10", "before_relaxation": {"source": "a guess, made by putting other elements into another crystal's structure, and relaxing or resizing it with learned potentials", "space_group": "P2_1/m", "cell": {"a": 8.644, "b": 3.571, "c": 10.331, "beta": 93.87}, "sites": [["Tl", "2e", 0.0728, 0.25, 0.3385], ["Tl", "2e", 0.5798, 0.25, 0.8652], ["Tl", "2e", 0.6692, 0.25, 0.3608], ["Bi", "2e", 0.1625, 0.25, 0.9136], ["O", "2e", 0.1425, 0.25, 0.7038], ["O", "2e", 0.6153, 0.25, 0.1143], ["O", "2e", 0.9936, 0.25, 0.1118]]}}, "notes_on_the_results": {"notes": ["Through its 3 O, Tl1 shares edges with 1 Tl and 2 Bi, and corners with 4 Tl (Tl–O–Tl 86 to 155°) and 1 Bi. Through its 3 O, Tl2 shares edges with 2 Tl and 1 Bi, and corners with 5 Tl (Tl–O–Tl 91 to 173°) and 4 Bi. Through its 3 O, Tl3 shares edges with 1 Tl and 2 Bi, and corners with 7 Tl (Tl–O–Tl 89 to 173°). Through its 6 O, Bi shares edges with 5 Tl and 4 Bi, and corners with 5 Tl.", "The strongest bonds, judged by their lengths, form layers, and the shortest contact between those is Tl–O at 3.42 Å.", "No moments survive from a start with parallel spins.", "The band gap is indirect, from a point near k = (0.5, 0.04, −0.5) to a point near k = (0, 0.47, 0). The least direct gap lies at a point near k = (0, 0.46, 0). Here k is in the reciprocal axes of the conventional cell."]}, "run_times": {"relaxation_and_ground_state": ["The learned potential PET-MAD, first guess at the structure, which DFT may not use (14 atoms): 21 s on 4 vCPUs (AMD EPYC).", "r²SCAN+rVV10 single point, 2 runs (14 atoms): 8 s (20 k-points) and 14 s (30 k-points, spin-polarised) on 4 vCPUs (Intel Xeon).", "r²SCAN+rVV10 relaxation, 2 runs (14 atoms): 9 s (30 k-points, 10 steps) and 12 s (140 k-points, 2 steps) on 16 vCPUs.", "r²SCAN+rVV10 single point with band energies, 3 runs (14 atoms, 40 k-points): from 4 s (bands at 24 k-points) to 7 s (bands at 84 k-points) on 16 vCPUs (AMD EPYC), summing to 16 s.", "r²SCAN+rVV10 single point with band energies (14 atoms, 40 k-points, bands at 9 k-points): 12 s on 4 vCPUs (Intel Xeon).", "r²SCAN+rVV10+SOC single point with band energies (14 atoms, 20 k-points, bands at 17 k-points): 8 s on 16 vCPUs (AMD EPYC).", "Together these used 16 vCPU-minutes."]}}